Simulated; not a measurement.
{"formula": "MgMnCrS4", "space_group": "C2/c", "property": "a calculation that gave no result", "of": {"calculation": "magnetocrystalline anisotropy", "settings": {"functional": "r2SCAN", "self-consistent": false}}, "method": {"name": "magnetocrystalline anisotropy, for the crystal as relaxed in r²SCAN", "program": "dft"}, "notes": ["The remaining notes are on the crystal's structure and ground state.", "r²SCAN can choose the wrong magnetic order, or give one to a crystal that really has none."], "caution": "The crystal's structure or ground state is in some doubt; see the notes after the results.", "structure": {"cell": {"a": 9.916, "b": 10.181, "c": 7.207, "beta": 132.79}, "sites": [["Mg", "4e", 0, 0.378, 0.25], ["Mn", "4c", 0.25, 0.25, 0], ["Cr", "4a", 0, 0, 0], ["S", "8f", 0.0087, 0.2366, 0.99], ["S", "8f", 0.224, 0.0123, 0.9604]], "relaxed_in": "r²SCAN", "starting_structure": "a calculated one from the Materials Project"}, "ground_state": {"method": "r²SCAN", "program": "dft", "energy_above_hull_meV_per_atom": 46, "magnetic_order": "antiferromagnetic"}, "notes_on_the_results": {"notes": ["The anisotropy is not settled, since the spins' response to spin–orbit coupling comes out unstable. An unstable response may be the method's fault, or the calculated collinear order may be no minimum.", "The remaining notes are on the crystal's structure and ground state.", "The crystal's relaxation began in space group Imma with 14 atoms in the primitive cell, and didn't keep that symmetry.", "Against the structure on which the magnetic orders were first compared, the lowest one's relaxation strains the crystal by up to 4.0% and shifts atoms by up to 0.11 Å.", "Calculated moments can open a gap as narrow as this crystal's in one that is really a metal, as r²SCAN's do in TaSe₂, though a real gap may also be wider."]}, "run_times": {"this_calculation": ["r²SCAN single point with force-theorem magnetic anisotropy, stopped by an error, 3 runs (14 atoms, 60 k-points, spin-polarised): 45 to 74 s each on 16 vCPUs (AMD EPYC), summing to 2.9 min."]}}